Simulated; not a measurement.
{"formula": "CaMnO3", "space_group": "R-3", "property": "lattice thermal conductivity", "of": {"temperature_K": 300}, "method": {"name": "the phonons' Boltzmann equation with three-phonon, four-phonon and isotope scattering but none by spins, and wave-like tunnelling between branches, on forces from r²SCAN+U", "program": "The DFT code, phono3py 4.13 and FourPhonon 1.3, with our own scripts for the force constants", "known_error": "In our test of r²SCAN near 300 K on 44 crystals that are bonded in three dimensions, it lay typically 13% above single crystals' measured values and 50% above polycrystals', and one in ten was off by a factor of 2. None of those was a metal or a magnet, or held hydrogen."}, "notes": ["The crystal is taken as perfectly ordered, and any mixing of its elements on one kind of site, as in a solid solution, would usually lower the conductivity, and greatly if their masses differ widely.", "The conductivity is a mean over directions, for the perfect lattice as it is at 0 K, whether or not that survives to this temperature.", "The force constants were fitted to the forces in 142 randomly displaced supercells, with Born charges found by perturbation theory with PBEsol+U, on the crystal as relaxed in that, with a U of 3.9 eV on Mn.", "The forces are those of the antiferromagnetic state that was calculated, at 0 K. Heat that the spins carry is left out, and so is their scattering of phonons. That scattering would lower the lattice's part, above all where the spins are disordered. In our test at 300 K, MnF₂, MnO and MnTe, and NiO and Fe₂O₃ with a U, came out at 0.7 to 1.4 times their measured conductivities, but Cr₂O₃ at 3.4 times.", "The strongest bonds set the cubic forces' share, which says little of a loosely held atom.", "The carriers' medians are weighted by the heat that each mode carries, and that of the free path needn't be the product of the other two. These medians follow whichever modes still carry the heat, so more scattering can raise them.", "Branches are counted from the lowest at each wavevector.", "The phonons' mesh has 1,089 wavevectors, and a listed mode's share of the heat is that of all its equivalent wavevectors together. The modes nearest Γ also stand for the longer waves that the mesh misses, so their shares, and those of the lowest frequencies, depend on the mesh.", "Tunnelling between branches is in the conductivity, and is left out of the shares of the heat and of the medians.", "The heat capacity and the diffusivity too are the vibrations' alone.", "Wavevectors q are in the reciprocal axes of the conventional cell.", "The remaining notes are on the crystal's structure and ground state.", "In our tests on oxides, the gap in r²SCAN with a U missed measured ones by 0.5 eV on average, and was about as often too wide as too narrow.", "r²SCAN+U can choose the wrong magnetic order, or give one to a crystal that really has none."], "caution": "The crystal's structure or ground state is in some doubt; see the notes after the results.", "structure": {"cell": {"a": 5.159, "c": 15.006}, "sites": [["Ca", "6c", 0, 0, 0.1341], ["Mn", "6c", 0, 0, 0.3381], ["O", "18f", 0.0115, 0.3972, 0.9286]], "relaxed_in": "r²SCAN+U (U = 1.7 eV on Mn)", "starting_structure": "a calculated one from the Open Quantum Materials Database"}, "values": {"conductivity_W_per_m_K": 9.5, "conductivity_by_axis_W_per_m_K": {"a": 10, "b": 10, "c": 7.8}, "isotopically_pure_conductivity_W_per_m_K": 9.5, "conductivity_in_100_nm_grains_W_per_m_K": 6.2, "conductivity_by_axis_within_one_100_nm_grain_W_per_m_K": {"a": 6.8, "b": 6.8, "c": 4.9}, "frequency_below_which_heat_is_carried_in_100_nm_grains_cm-1": {"50%": 103, "90%": 272}, "percent_of_heat_by_the_lowest_three_branches_in_100_nm_grains": 67, "lattice_thermal_diffusivity_mm2_per_s": 3.5, "isochoric_heat_capacity_MJ_per_m3_K": 2.69, "heat_carriers": {"median_free_path_nm": 38, "median_speed_km_per_s": 4.1, "median_lifetime_ps": 9.5, "percent_of_heat_capacity_that_carries_half_the_heat": 0.83}, "frequency_below_which_heat_is_carried_cm-1": {"50%": 76, "90%": 232}, "percent_of_heat_by_frequency_cm-1": {"0 to 50": 19, "50 to 100": 45, "100 to 150": 14, "150 to 200": 8, "200 to 250": 6, "250 to 300": 3, "300 to 350": 1, "over 350": 4}, "percent_of_heat_by_branch": {"1": 22, "2": 28, "3": 28, "4": 4, "5": 3, "6": 2, "7 to 30": 12}, "modes_that_carry_the_most_heat": [{"branch": 3, "at": "q = (1/11, 0, 0)", "equivalent_wavevectors": 6, "frequency_cm-1": 54, "speed_km_per_s": 7.8, "lifetime_ps": 47, "percent_of_heat": 10.6}, {"branch": 2, "at": "q = (1/11, 0, 0)", "equivalent_wavevectors": 6, "frequency_cm-1": 31, "speed_km_per_s": 4.6, "lifetime_ps": 47, "percent_of_heat": 3.7}, {"branch": 2, "at": "q = (1/11, 0, 1/3)", "equivalent_wavevectors": 6, "frequency_cm-1": 42, "speed_km_per_s": 4.3, "lifetime_ps": 45, "percent_of_heat": 2.9}, {"branch": 2, "at": "q = (0, 1/11, 1/3)", "equivalent_wavevectors": 6, "frequency_cm-1": 44, "speed_km_per_s": 4.5, "lifetime_ps": 41, "percent_of_heat": 2.9}, {"branch": 1, "at": "q = (0, 1/11, 1/3)", "equivalent_wavevectors": 6, "frequency_cm-1": 39, "speed_km_per_s": 4.3, "lifetime_ps": 42, "percent_of_heat": 2.7}, {"branch": 3, "at": "q = (0, 0, 1/3)", "equivalent_wavevectors": 2, "frequency_cm-1": 52, "speed_km_per_s": 6.8, "lifetime_ps": 35, "percent_of_heat": 2.5}, {"branch": 3, "at": "q = (1/11, 0, 1/3)", "equivalent_wavevectors": 6, "frequency_cm-1": 75, "speed_km_per_s": 7.4, "lifetime_ps": 12, "percent_of_heat": 2.4}, {"branch": 3, "at": "q = (0, 1/11, 1/3)", "equivalent_wavevectors": 6, "frequency_cm-1": 73, "speed_km_per_s": 7.2, "lifetime_ps": 11, "percent_of_heat": 1.9}], "heat_capacity_weighted_anharmonic_linewidth_percent_of_frequency": 1.8, "cubic_forces_at_classical_thermal_displacements_percent_of_harmonic": 14, "four_phonon_percent_of_heat_carrying_phonons_scattering": 3, "tunnelling_percent_of_conductivity": 4}, "measured": ["Measured on CaMnO3 (Pnma): thermal conductivity 3.5 W/(m K) (polycrystal, 295 K).", "Measured on CaMnO3 (orthorhombic perovskite, Pnma): thermal conductivity 3.5 W/(m K) (undoped, approximate).", "Measured on CaMnO3 (Pnma): thermal conductivity 4.15 W/(m K) (295 K)."], "ground_state": {"method": "r²SCAN+U", "program": "dft", "energy_above_hull_meV_per_atom": 52, "magnetic_order": "antiferromagnetic"}, "notes_on_the_results": {"notes": ["The conductivity would be 3% higher without four-phonon scattering, and 1% lower in the relaxation-time approximation.", "Our own correction for the longest sound waves, which phono3py's mesh samples poorly, gives 13% of the conductivity.", "The grains' walls are taken to scatter every phonon. The conductivity in grains includes 0.41 W/(m K) of tunnelling, which was calculated again with the walls' scattering added to the modes' widths. The values by axis within one grain include tunnelling.", "Tunnelling isn't calculated again for the mean values without four-phonon scattering and with one isotope of each element, but is held at 0.41 W/(m K).", "By the fitted force constants, the lowest optical mode at Γ is 205 cm⁻¹, moving the atoms mostly along c, with 86% of its kinetic energy on Ca; and the lowest mode of the waves that double the cell, at q = (1/2, 0, 1/2), is 36 cm⁻¹, moving the atoms mostly perpendicular to c, with 43% of its kinetic energy on O, 36% on Ca and 21% on Mn. Under 40 cm⁻¹ the fit can be off by tens of cm⁻¹, and can hide a weak instability. A mode can be low because its atoms are heavy, so these shares needn't show which atom is held most loosely.", "A separate calculation of its harmonic spectrum, by frozen waves, found no imaginary mode at its own wavevectors.", "The remaining notes are on the crystal's structure and ground state.", "Another structure of this formula, one from the Materials Project in space group Pnma, lies 40 meV per atom below the crystal."]}, "run_times": {"this_property": ["Drawing of randomly displaced supercells: 2 s on 4 vCPUs (AMD EPYC).", "r²SCAN+U single point, 110 runs (spin-polarised): from 6 s to 43 s (both of those: 50 atoms, 9 k-points) on 16 vCPUs, summing to 33 min.", "r²SCAN+U single point, 36 runs (30 atoms, spin-polarised): from 24 s (9 k-points) to 51 s (12 k-points) on 4 vCPUs (Intel Xeon), summing to 22 min.", "PBEsol+U single point, 2 runs (10 atoms, spin-polarised): 10 s (98 k-points) and 34 s (7×7×7 k-mesh) on 4 vCPUs (Intel Xeon).", "PBEsol+U relaxation (10 atoms, 98 k-points, spin-polarised, 6 steps): 18 s on 4 vCPUs (Intel Xeon).", "PBEsol+U single point with band energies (10 atoms, 7×7×7 k-mesh, bands at 92 k-points, spin-polarised): 15 s on 16 vCPUs (Intel Xeon).", "PBEsol+U single point with band energies, 2 runs (10 atoms, 7×7×7 k-mesh, spin-polarised): 39 s (bands at 30 k-points) and 54 s (bands at 52 k-points) on 4 vCPUs (Intel Xeon).", "PBEsol+U DFPT permittivity and Born charges with their ground state (10 atoms, 162 k-points, further k-points of its own for the field's response, spin-polarised): 28 s on 16 vCPUs (Intel Xeon).", "phono3py and FourPhonon, phonon Boltzmann transport with three-phonon scattering and randomly sampled four-phonon processes, after a fit of force constants to given forces (10 atoms, 1,089 three-phonon q-points): 4.4 min on 16 vCPUs (AMD EPYC).", "Together these used 12 vCPU-hours."]}}